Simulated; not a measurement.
{"formula": "BaSr2S3", "space_group": "P-3m1", "property": "electronic permittivity and Born charges", "method": {"name": "HSE06 perturbation theory, with the ions held, on the structure from r²SCAN+rVV10", "program": "dft", "known_error": "In our tests of HSE06 on 19 crystals without moments, the electronic permittivity was typically 2% from the measured one, and at worst 35% too low."}, "notes": ["The indices and the reflectance, at normal incidence, hold well below the gap and above the vibrations, and the polarisability is by Clausius and Mossotti's relation. A single permittivity is a mean over directions, and the single index and the reflectance follow from the mean electronic permittivity. The principal indices are listed lowest first, and the birefringence is their spread.", "Tensors have x along a and y in the plane of a and b, and a Born tensor is that of the atom at its site's listed position, with a row for each direction of the field. An element's sites are numbered in the structure's order.", "The structure's stability wasn't tested in HSE06.", "The remaining notes are on the crystal's structure and ground state.", "The gap in r²SCAN+rVV10 is typically 20 to 30% too narrow, by our tests."], "caution": "Some of these results are doubtful; see the notes after them.", "structure": {"cell": {"a": 4.338, "c": 10.658}, "sites": [["Ba", "1a", 0, 0, 0], ["Sr", "2d", "1/3", "2/3", 0.3396], ["S", "1b", 0, 0, 0.5], ["S", "2d", "1/3", "2/3", 0.8206]], "relaxed_in": "r²SCAN+rVV10", "starting_structure": "a calculated one from the Open Quantum Materials Database"}, "values": {"electronic_permittivity": 4.26, "refractive_index": 2.06, "principal_refractive_indices": [2.062, 2.062, 2.066], "birefringence": 0.004, "reflectance_below_the_gap": 0.121, "electronic_polarisability_Å3_per_formula_unit": 21.6, "electronic_permittivity_tensor": [[4.25, 0, 0], [0, 4.25, 0], [0, 0, 4.27]], "born_charges_e": [{"site": "Ba", "mean": 2.55, "tensor": [[2.52, 0, 0], [0, 2.52, 0], [0, 0, 2.6]]}, {"site": "Sr", "mean": 2.38, "tensor": [[2.38, 0, 0], [0, 2.38, 0], [0, 0, 2.37]]}, {"site": "S1", "mean": -2.39, "tensor": [[-2.39, 0, 0], [0, -2.39, 0], [0, 0, -2.38]]}, {"site": "S2", "mean": -2.46, "tensor": [[-2.45, 0, 0], [0, -2.45, 0], [0, 0, -2.47]]}]}, "ground_state": {"method": "r²SCAN+rVV10", "program": "dft", "energy_above_hull_meV_per_atom": 12, "magnetic_order": "none"}, "notes_on_the_results": {"notes": ["Those differ slightly, which adds to the error of any difference between the runs, and can by itself fail a check.", "The field's k-mesh was a little too coarse. So HSE06's response is corrected by two thirds of the change that r²SCAN shows from that mesh to a converged one, since HSE06's electronic permittivity changed by about that share in our tests. Uncorrected, the mean electronic permittivity is 4.22."]}, "run_times": {"this_property": ["HSE06 single point (6 atoms, 36 k-points): 6 s on 16 vCPUs (AMD EPYC).", "HSE06 DFPT permittivity and Born charges with their ground state (6 atoms, 36 k-points): 2.1 min on 16 vCPUs (AMD EPYC).", "r²SCAN DFPT permittivity and Born charges with their ground state (6 atoms, 36 k-points): 20 s on 4 vCPUs (AMD EPYC).", "r²SCAN DFPT permittivity and Born charges with their ground state (6 atoms, 72 k-points, further k-points of its own for the field's response): 20 s on 4 vCPUs (AMD EPYC).", "Together these used 38 vCPU-minutes."]}}